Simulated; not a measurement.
{"formula": "Ba2MnThSe5", "space_group": "Cmc2_1", "property": "magnetic ground state among collinear orders", "method": {"name": "r²SCAN+rVV10", "program": "dft", "known_error": "On insulators without a U in our tests, it told rightly whether a magnet has a net moment or is an antiferromagnet in 124 of 135, missed measured ordered moments by 0.4 μB on average, and gave an order to 9 of 22 that really have none. Its competing phases and elements may have used any of our builds. Put on one zero, their energies agreed within 0.13 meV per atom in nine of ten, but about one magnetic run in fifty ended in another state."}, "notes": ["The moments are spins alone, and a site's is that within a sphere whose radius is about 0.4 of its atom's shortest bond.", "The values with spin–orbit coupling rest on a further run, with no atom moved and the spins started along c. All the others leave it out.", "Without a U, the gap in r²SCAN+rVV10 of a compound with moments on an open d shell can be several times too narrow."], "caution": "Some of these results are doubtful; see the notes after them.", "values": {"magnetic_order": "antiferromagnetic", "kind_of_order_is_decided_in_this_method": true, "net_moment_μB_per_formula_unit": 0.0, "site_moments_μB": {"Mn": [4.17, -4.17]}, "with_spin_orbit": {"sizes_of_spin_moments_μB": {"Mn": 4.17}}, "without_it_on_the_same_k_points": {"sizes_of_spin_moments_μB": {"Mn": 4.17}}, "list_of_orders": [{"order": "the ground state's order (spins opposed in all of the Mn–Mn pairs at 4.39 Å, none at 6.91 Å and half at 9.56 Å)", "energy_meV_per_magnetic_atom": -28}, {"order": "spins opposed in all of the Mn–Mn pairs at 4.39 Å, half at 6.91 Å and half at 9.56 Å", "energy_meV_per_magnetic_atom": -27}, {"order": "spins opposed in all of the Mn–Mn pairs at 4.39 Å, all at 6.91 Å and half at 9.56 Å", "energy_meV_per_magnetic_atom": -27}, {"order": "spins opposed in none of the Mn–Mn pairs at 4.39 Å, all at 6.91 Å and all at 9.56 Å", "energy_meV_per_magnetic_atom": -1.8}, {"order": "parallel spins", "energy_meV_per_magnetic_atom": 0}]}, "structure": {"cell": {"a": 4.38, "b": 18.58, "c": 13.274}, "sites": [["Ba", "4a", 0, 0.1095, 0], ["Ba", "4a", 0, 0.1217, 0.362], ["Mn", "4a", 0, 0.448, 0.2501], ["Th", "4a", 0, 0.2028, 0.6663], ["Se", "4a", 0, 0.0458, 0.6533], ["Se", "4a", 0, 0.2924, 0.021], ["Se", "4a", 0, 0.3113, 0.3152], ["Se", "4a", 0, 0.3551, 0.6793], ["Se", "4a", 0, 0.4968, 0.9175]], "relaxed_in": "r²SCAN+rVV10", "starting_structure": "a calculated one from the Alexandria database"}, "ground_state": {"method": "r²SCAN+rVV10", "program": "dft", "energy_above_hull_meV_per_atom": 26}, "notes_on_the_results": {"notes": ["By their coarse meshes of k-points, the list's energies can be several meV off.", "Spins are opposed in all of the Mn–Mn pairs at 4.38 Å. The spins form alternating (110) layers, 4.3 Å apart.", "This is the lowest state found from nine collinear starts. The list's distances and energies, per Mn, are from rougher runs with fewer k-points, on the structure relaxed from parallel spins. With the two compared states relaxed and with the full k-points, this state lies 30 meV per Mn below parallel spins. The list leaves out further states, from −1.8 up."]}}